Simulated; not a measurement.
{"formula": "Ti5S8", "space_group": "C2/m", "property": "phonon spectrum", "method": {"name": "harmonic phonons by finite displacements in r²SCAN", "program": "The DFT code for the forces and phonopy 4.13 for the interpolation, with our own scripts for the force constants and sums", "known_error": "In our tests on crystals that r²SCAN makes magnetic metals, the highest optical frequency at Γ, without any longitudinal shift, was typically 4% from the measured one and at worst 19% (12 crystals), but it gave a stable ferromagnet (hcp Co) a large imaginary mode in two programs."}, "notes": ["The force constants are from frozen waves at 6 distinct wavevectors, on a superlattice that is at least 13 Å across.", "The electrons are smeared by 0.15 eV, which weakens any anomaly that comes from the Fermi surface.", "The sums over the modes are given whether or not the crystal survives to each temperature, and leave out anharmonicity, thermal expansion, the electrons' part and the spins' part.", "The k-points can move a metal's low modes far: in our tests a denser mesh raised one by half in one metal, and made a large imaginary one real in another.", "The spectrum is that of this magnetic state, and weak moments that the real metal lacks could hide an instability.", "An instability that the Fermi surface causes between the calculated wavevectors could be missed, as could a weak one to a uniform strain.", "The Debye temperature is that of a Debye spectrum with the same mean frequency, and can lie far from the usual one, which rests on the sound waves.", "The dispersion's lines are in the reciprocal axes of the conventional cell, and run from Γ up to the wave that doubles the primitive cell. A point with * is interpolated, which is least sure for the lowest branches, and can make a real mode imaginary.", "Wavevectors q are in the reciprocal axes of the conventional cell."], "caution": "The crystal's structure or ground state is in some doubt; see the notes after the results.", "structure": {"cell": {"a": 11.538, "b": 6.882, "c": 8.232, "beta": 133.81}, "sites": [["Ti", "2a", 0, 0, 0], ["Ti", "4h", 0, 0.2644, 0.5], ["Ti", "4i", 0.2559, 0, 0.0108], ["S", "4i", 0.0352, 0, 0.3304], ["S", "4i", 0.4587, 0, 0.6671], ["S", "8j", 0.2082, 0.2491, 0.1697]], "relaxed_in": "r²SCAN", "starting_structure": "a calculated one from the Materials Project"}, "values": {"has_imaginary_modes": false, "highest_frequency_cm-1": 418, "optical_frequencies_at_gamma_cm-1": [146, 151, 153, 157, 158, 173, 176, 178, 199, 200, 204, 205, 230, 232, 243, 247, 250, 253, 271, 282, 284, 295, 298, 298, 298, 302, 313, 318, 322, 335, 343, 348, 357, 364, 375, 404], "frequencies_at_zone_boundary_cm-1": {"q = (1/2, 1/2, 1/2)": [62, 86, 100, 120, 127, 141, 148, 151, 157, 165, 167, 180, 187, 193, 200, 231, 245, 250, 255, 261, 264, 266, 274, 288, 293, 294, 302, 302, 307, 312, 318, 323, 326, 327, 335, 351, 353, 368, 379], "q = (1, 0, 1/2)": [77, 80, 121, 144, 148, 152, 158, 162, 162, 170, 184, 187, 194, 194, 208, 225, 235, 246, 250, 254, 265, 271, 272, 276, 292, 293, 295, 301, 308, 309, 328, 328, 329, 341, 346, 348, 357, 378, 418], "q = (0, 0, 1/2)": [89, 90, 100, 108, 116, 129, 136, 138, 160, 162, 169, 173, 190, 208, 208, 232, 234, 243, 250, 262, 266, 267, 275, 284, 295, 300, 300, 301, 303, 305, 312, 317, 323, 336, 347, 353, 355, 362, 379], "q = (1, 0, 0)": [91, 94, 105, 119, 120, 133, 135, 150, 154, 165, 166, 178, 195, 200, 215, 229, 239, 248, 254, 254, 270, 273, 276, 284, 286, 298, 298, 301, 306, 307, 315, 316, 330, 331, 339, 339, 359, 369, 381], "q = (1/2, 1/2, 0)": [97, 100, 110, 112, 118, 127, 147, 148, 153, 165, 170, 173, 186, 197, 208, 236, 241, 250, 251, 260, 263, 269, 270, 289, 289, 296, 298, 303, 308, 309, 316, 318, 326, 332, 332, 342, 355, 374, 382]}, "dispersion_cm-1": {"(ζ, 0, 0)": {"ζ = 0": [0, 0, 0, 146, 151, 153, 157, 158, 173, 176, 178, 199, 200, 204, 205, 230, 232, 243, 247, 250, 253, 271, 282, 284, 295, 298, 298, 298, 302, 313, 318, 322, 335, 343, 348, 357, 364, 375, 404], "ζ = 1/2*": [63, 73, 104, 135, 141, 144, 145, 150, 164, 166, 173, 191, 199, 200, 201, 229, 237, 240, 253, 255, 260, 267, 271, 280, 290, 292, 296, 302, 313, 316, 319, 322, 325, 331, 343, 349, 363, 371, 398], "ζ = 1": [91, 94, 105, 119, 120, 133, 135, 150, 154, 165, 166, 178, 195, 200, 215, 229, 239, 248, 254, 254, 270, 273, 276, 284, 286, 298, 298, 301, 306, 307, 315, 316, 330, 331, 339, 339, 359, 369, 381]}, "(0, ζ, 0)": {"ζ = 0": [0, 0, 0, 146, 151, 153, 157, 158, 173, 176, 178, 199, 200, 204, 205, 230, 232, 243, 247, 250, 253, 271, 282, 284, 295, 298, 298, 298, 302, 313, 318, 322, 335, 343, 348, 357, 364, 375, 404], "ζ = 1/2*": [74, 90, 104, 117, 133, 135, 137, 150, 152, 168, 171, 173, 189, 195, 203, 233, 244, 248, 252, 259, 262, 270, 276, 287, 290, 296, 296, 308, 309, 314, 316, 323, 324, 328, 330, 345, 359, 369, 378], "ζ = 1": [91, 94, 105, 119, 120, 133, 135, 150, 154, 165, 166, 178, 195, 200, 215, 229, 239, 248, 254, 254, 270, 273, 276, 284, 286, 298, 298, 301, 306, 307, 315, 316, 330, 331, 339, 339, 359, 369, 381]}, "(0, 0, ζ)": {"ζ = 0": [0, 0, 0, 146, 151, 153, 157, 158, 173, 176, 178, 199, 200, 204, 205, 230, 232, 243, 247, 250, 253, 271, 282, 284, 295, 298, 298, 298, 302, 313, 318, 322, 335, 343, 348, 357, 364, 375, 404], "ζ = 1/4*": [51, 52, 75, 131, 136, 143, 149, 150, 162, 169, 174, 188, 198, 206, 208, 231, 232, 245, 249, 252, 258, 275, 277, 284, 291, 297, 297, 300, 302, 308, 315, 325, 330, 336, 347, 354, 359, 371, 393], "ζ = 1/2": [89, 90, 100, 108, 116, 129, 136, 138, 160, 162, 169, 173, 190, 208, 208, 232, 234, 243, 250, 262, 266, 267, 275, 284, 295, 300, 300, 301, 303, 305, 312, 317, 323, 336, 347, 353, 355, 362, 379]}}, "density_of_states": {"bin_width_cm-1": 25, "percent_of_modes": [0, 0, 2, 4, 5, 8, 10, 7, 3, 8, 11, 12, 12, 10, 5, 2, 1]}, "mean_frequency_cm-1": 242, "mean_frequency_by_element_cm-1": {"Ti": 204, "S": 266}, "debye_temperature_of_the_mean_frequency_K": 464, "widest_gap_cm-1": 10, "branch_groups": [{"branches": 15, "range_cm-1": [0, 215], "kinetic_energy_percent": {"Ti": 67, "S": 33}}, {"branches": 24, "range_cm-1": [225, 418], "kinetic_energy_percent": {"S": 80, "Ti": 20}}], "zero_point_energy_meV_per_atom": 45.0, "vibrational_free_energy_meV_per_atom": {"50 K": 45, "100 K": 43, "200 K": 32, "298 K": 11, "600 K": -94, "1000 K": -292}, "vibrational_entropy_J_per_K_mol_atoms": {"50 K": 1.2, "100 K": 5.7, "200 K": 16.3, "298 K": 24.6, "600 K": 40.9, "1000 K": 53.4}, "isochoric_heat_capacity_J_per_K_mol_atoms": {"50 K": 3.2, "100 K": 10.7, "200 K": 19.2, "298 K": 22.1, "600 K": 24.2, "1000 K": 24.7}, "isochoric_specific_heat_at_298_K_J_per_g_K": 0.578, "mean_on_site_force_constant_N_per_m": {"Ti": 138, "S": 144}, "rms_displacement_along_one_axis_at_298_K_Å": {"Ti": 0.085, "S": 0.079}, "rms_displacement_along_one_axis_at_0_K_Å": {"Ti": 0.046, "S": 0.048}, "rms_displacement_by_axis_at_298_K_Å": {"Ti": {"a": 0.081, "b": 0.087, "c": 0.084}, "S": {"a": 0.08, "b": 0.078, "c": 0.079}}}, "ground_state": {"method": "r²SCAN", "program": "dft", "energy_above_hull_meV_per_atom": 2, "magnetic_order": "antiferromagnetic", "kind_of_order_is_decided_in_this_method": false}, "notes_on_the_results": {"notes": ["The zone's boundary is listed only where a wave doubles the cell. The softest mode there has 62% of its kinetic energy on Ti and 38% on S. Ti moves furthest.", "The forces are those of its calculated antiferromagnetic order at 0 K.", "The remaining notes are on the crystal's structure and ground state.", "Learned potentials relaxed some other structures of this formula and put them higher, and DFT didn't calculate them, so one may still be lower.", "The magnetic order is undecided, since the lowest states are too close to rank with confidence. Only some starts reach its moments, and DFT often gives such a metal moments that the real one lacks, so this one's may not be real."]}, "run_times": {"this_property": ["r²SCAN single point, 106 runs (spin-polarised): from 91 s (26 atoms, 180 k-points) to 28 min (52 atoms, 90 k-points) on 16 vCPUs, summing to 15 h.", "phonopy, phonon spectrum and thermal properties from given force constants (13 atoms): 3 s on 4 vCPUs (AMD EPYC).", "phonopy, phonon density of states from given force constants (13 atoms): 3 s on 4 vCPUs (AMD EPYC).", "phonopy, phonon dispersion from given force constants (13 atoms): 2 s on 4 vCPUs (AMD EPYC).", "Together these used 239 vCPU-hours."]}}